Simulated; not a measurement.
{"formula": "VSb2", "space_group": "I4/mcm", "property": "magnetocrystalline anisotropy and orbital moments", "method": {"name": "r²SCAN with spin–orbit coupling, in the projected form, by second variation, summed by tetrahedra", "program": "dft", "known_error": "On 20 ferromagnetic metals in our tests, given their measured structures and orders, it had the measured easy direction for 16 and the anisotropy constant within a factor of two for 10, but another order can reverse its sign. r²SCAN has no unique form for spins that can tilt. On 60 random magnets with small cells, in the DFT code but with smearing, older PAW data and coarser k-meshes, the spin–orbit part in its multicollinear form, which we trust less, differed from the projected form's by a median of 21%, and had the other sign for 6. In the projected form, second variation came within 10% of self-consistent runs for 56 of the 58 of those that had both."}, "notes": ["The anisotropy is for 0 K, and includes the dipolar energy. We haven't tested the orbital moments against measurements.", "The remaining notes are on the crystal's structure and ground state.", "A real form can lie above another if it is made at high pressure or temperature. DFT can also misrank two forms, as r²SCAN puts rutile above anatase, and hcp Co above bcc.", "r²SCAN can give a metal moments that are too large, or that the real one lacks, and can choose the wrong order.", "r²SCAN's large moments on V made several metals' volumes over 5% too large in our tests."], "caution": "Some of these results are doubtful; see the notes after them.", "values": {"anisotropy_constant_MJ_per_m3": -0.1, "anisotropy_energy_meV_per_magnetic_atom": -0.04, "easy_plane_at_right_angles_to": "c", "direction_is_clear_of_the_k_point_error": true, "orbital_moments_μB": {"spins along c": {"V": -0.038}, "spins along a": {"V": -0.002}}}, "structure": {"cell": {"a": 6.542, "c": 5.999}, "sites": [["V", "4a", 0, 0, 0.25], ["Sb", "8h", 0.1546, 0.6546, 0]], "relaxed_in": "r²SCAN", "starting_structure": "a measured one from the Crystallography Open Database"}, "ground_state": {"method": "r²SCAN", "program": "dft", "energy_above_hull_meV_per_atom": 105, "magnetic_order": "antiferromagnetic"}, "notes_on_the_results": {"notes": ["In the calculated order, spins are opposed in all of the V–V pairs at 3.00 Å. The real crystal's pattern can be another.", "Spin–orbit coupling is added to the collinear state by second variation. In r²SCAN the spin moments within atomic spheres are V ±2.14 μB.", "The spins lie in the plane at right angles to c. Along c they cost 0.040 meV per magnetic atom more, so K = −0.101 MJ/m³, to within about 0.050 from the k-points and how they are summed.", "In meV per magnetic atom, the energy along a less that along c is made of −0.0218 from spin–orbit coupling in second variation with smearing, +0.0162 from removing the smearing and −0.0347 from the dipolar fields between the atoms (without a sample's shape). Half the change in each element's spin–orbit energy is V +0.1716, Sb −0.2305. That splits what two elements cause together equally between them, and would add up to the first part if second order were exact. The shares leave out what removing the smearing adds, so they are at best a rough guide to which element causes the anisotropy.", "Orbital moments are means over a site's atoms, projected on orthogonalised (Löwdin) atomic orbitals, in second variation, and positive where parallel to the atom's spin.", "The elements' parts nearly cancel, so second variation may be far off a self-consistent result.", "The dipolar part is summed over the spin density of the run without spin–orbit coupling. It leaves out each atom's field on itself, taking an atom to be all the points that lie nearest to it. With touching spheres as the atoms, it would be −0.0359 meV per magnetic atom, in place of −0.0347.", "In its projected form, r²SCAN sees the spin density only along the direction that is being tested, so a tilt of the spins away from that direction has no exchange field.", "By the DFT code's own check, second variation's spin–orbit part may be off even in sign, through terms of higher order in the coupling or too coarse a k-mesh.", "The finest k-mesh has 1,792 points. The directions' energies are summed on it by tetrahedra, which have no smearing but converge more slowly with the k-mesh. The density, the spin and orbital moments and the elements' shares have a Gaussian smearing of 0.1 eV. The PAW data and the cutoff, of 429 eV, are the defaults of the DFT code.", "The remaining notes are on the crystal's structure and ground state.", "Its volume ends 6% larger and its cell's c ends 6% longer than in the measured structure from which it began, which is beyond the usual error.", "Another structure of this formula, one built by analogy with a form of CrSb₂, in space group Pnnm, lies 50 meV per atom below the crystal."]}, "run_times": {"this_property": ["r²SCAN single point (12 atoms, 224 k-points, spin-polarised): 14 s on 4 vCPUs (Intel Xeon).", "NumPy and SciPy, dipolar sum over the spin density: 3 s on 4 vCPUs (Intel Xeon).", "r²SCAN single point with force-theorem magnetic anisotropy, continued from the converged state (12 atoms, 224 k-points, 1,792-point k-mesh for the non-self-consistent bands, spin-polarised): 3.8 min on 4 vCPUs (Intel Xeon).", "Together these used 16 vCPU-minutes."]}}